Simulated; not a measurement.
{"formula": "Y2Al2Ge2C", "space_group": "I4/mmm", "property": "Bader charges", "method": {"name": "r²SCAN, with Bader's analysis of the density", "program": "our DFT code", "known_error": "In our tests on over 100 crystals, our DFT code's and VASP's mean charges of an element differed by 0.01 e in the median, and by about 0.3 e at most, in perchlorates, where our DFT code's match a calculation with all the electrons."}, "notes": ["A Bader charge is not an oxidation state: in a salt it's usually smaller, and in an alloy it also counts how the atoms share the space.", "Our own script averages the atoms' charges, and gives any maximum of the density on a bond between two like atoms of a non-metal or metalloid to those atoms.", "Electrons between the atoms, as in an electride, count as an atom's unless the density has a maximum there."], "structure": {"cell": {"a": 4.122, "c": 14.9}, "sites": [["Y", "4e", 0, 0, 0.1606], ["Al", "4c", 0, 0.5, 0], ["Ge", "4e", 0, 0, 0.3684], ["C", "2a", 0, 0, 0]], "relaxed_in": "r²SCAN", "starting_structure": "a calculated one from the Alexandria database"}, "values": {"mean_charges_e": {"Y": 1.67, "Al": 2.0, "Ge": -2.16, "C": -3.03}, "mean_basin_volumes_Å3": {"Y": 15.7, "Al": 6.5, "Ge": 32.1, "C": 17.8}}, "ground_state": {"method": "r²SCAN", "program": "our DFT code", "energy_above_hull_meV_per_atom": 46, "magnetic_order": "none"}, "run_times": {"this_property": ["Our DFT code, r²SCAN single point with Bader charges (7 atoms, 800 k-points): 18 s on 4 vCPUs (AMD EPYC)."]}}